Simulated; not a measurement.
{"formula": "SnNb2O6", "space_group": "R3m", "property": "lattice thermal conductivity", "of": {"temperature_K": 600}, "method": {"name": "the phonons' Boltzmann equation with three-phonon, four-phonon and isotope scattering, and wave-like tunnelling between branches, on forces from r²SCAN", "program": "The DFT code, phono3py 4.13 and FourPhonon 1.3, with our own scripts for the force constants", "known_error": "In our tests near 300 K, some in PBEsol, crystals that were too anharmonic for this method or had imaginary modes came out at 0.3 to 4 times the measured value."}, "notes": ["The crystal is taken as perfectly ordered, and any mixing of its elements on one kind of site, as in a solid solution, would usually lower the conductivity, and greatly if their masses differ widely.", "An element's sites are numbered in the order in which the structure lists them.", "Wavevectors q are in the reciprocal axes of the conventional cell.", "The values leave out spin–orbit coupling.", "The remaining notes are on the crystal's structure and ground state.", "The gap in r²SCAN is typically 20 to 30% too narrow, by our tests."], "caution": "Some of these results are doubtful; see the notes after them.", "values": {"conductivity_W_per_m_K": null}, "structure": {"cell": {"a": 10.583, "c": 11.589}, "sites": [["Sn", "3a", 0, 0, 0], ["Sn", "3a", 0, 0, 0.2716], ["Sn", "3a", 0, 0, 0.6116], ["Nb", "18c", 0.0169, 0.3383, 0.1366], ["O", "9b", 0.0892, 0.9108, 0.1287], ["O", "9b", 0.1554, 0.8446, 0.789], ["O", "9b", 0.1799, 0.8201, 0.5136], ["O", "9b", 0.2339, 0.7661, 0.1764], ["O", "18c", 0.0499, 0.381, 0.9837]], "relaxed_in": "r²SCAN", "starting_structure": "a guess, made by putting other elements into another crystal's structure, and relaxing or resizing it with learned potentials"}, "ground_state": {"method": "r²SCAN", "program": "dft", "energy_above_hull_meV_per_atom": 30, "magnetic_order": "none"}, "notes_on_the_results": {"notes": ["The conductivity isn't settled, since at 600 K the calculated widths of its phonons are on average 14.7% of their frequencies, and we trust this perturbation theory only up to 8%. The fitted force constants give no imaginary phonon.", "The solution itself came to 1.13 W/(m K), as a mean over directions. That and the figures below may be far off, and count as no values. In our tests, crystals that were too anharmonic mostly came out at 0.4 to 0.9 times their measured conductivities, but CuI at 4 times. The force constants were fitted to the forces in 52 randomly displaced supercells, with Born charges found by perturbation theory with r²SCAN.", "By direction, the solution came to 1.16 W/(m K) in the plane of a and b, and 1.08 along c.", "The heat capacity is 2.77 MJ/(m³ K). In displacements as large as classical thermal motion's, the cubic forces are 21% of the harmonic ones. The strongest bonds set that figure, which says little of a loosely held atom. Over all the modes, most of which carry little heat, the phonons' widths are on average 14.7% of their frequencies. Four-phonon collisions make 21% of the scattering of those that carry the heat.", "Half of the heat is carried by phonons below 100 cm⁻¹, and nine tenths below 636, in a spectrum that reaches 937. Half is carried by free paths of over 0.61 nm, in modes that hold 3.4% of the heat capacity. Half is carried by phonons that are faster than 1.8 km/s, and half by those that live longer than 0.42 ps. These medians follow whichever modes still carry the heat, so more scattering can raise them.", "By frequency, in steps of 100 cm⁻¹ from zero, the shares of the heat are 50, 20, 9, 3, 4, 3, 3, 0 and 7%, with 1% above 900. By branch, counted from the lowest at each wavevector, the first 6 carry 14, 3, 6, 14, 8 and 3%, and the other 75 together 53%.", "These are the 8 modes with the largest shares of the heat on this mesh of 225 wavevectors, each with its number of equivalent wavevectors, its frequency, speed and lifetime, and their joint share: branch 1 at q = (1/5, 0, 0), ×6, 19 cm⁻¹, 2.5 km/s, 10 ps, 12.8%; branch 4 at q = (1/5, 1/5, 1/3), ×12, 55 cm⁻¹, 3.2 km/s, 1.2 ps, 3.9%; branch 4 at q = (1/5, 0, 0), ×6, 39 cm⁻¹, 4.3 km/s, 0.91 ps, 3.2%; branch 5 at q = (0, 1/5, 1/3), ×6, 57 cm⁻¹, 3.7 km/s, 0.65 ps, 1.9%; branch 5 at q = (0, 0, 1/3), ×2, 54 cm⁻¹, 4.3 km/s, 1.1 ps, 1.9%; branch 2 at q = (1/5, 0, 0), ×6, 21 cm⁻¹, 2.5 km/s, 1.3 ps, 1.5%; branch 5 at q = (1/5, 0, 1/3), ×6, 57 cm⁻¹, 3.6 km/s, 0.45 ps, 1.3%; branch 5 at q = (1/5, 1/5, 0), ×6, 69 cm⁻¹, 3.9 km/s, 0.46 ps, 1.1%. The modes nearest Γ also stand for the longer waves that the mesh misses, so their shares, and those of the lowest frequencies, depend on the mesh. The four-phonon rates are sampled at random, so the lifetime and share of a mode that is scattered mostly that way can be far off.", "It would be 7% higher without four-phonon scattering, the same with one isotope of each element, and the same by relaxation times. Tunnelling between modes gives 79% of it, or 0.90 W/(m K), which is left out of the shares of the heat above. In grains of 100 nm, whose walls scatter every phonon, it is 1.13 W/(m K), or 100% as much. That includes 0.90 W/(m K) of tunnelling, which was calculated again with the walls' scattering added to the modes' widths. Of the heat in those grains, tunnelling aside, half is carried below 110 cm⁻¹ and nine tenths below 640, and the lowest three branches carry 19%. With tunnelling, the conductivity within such a grain is 1.15 W/(m K) along a, 1.15 along b and 1.08 along c. Tunnelling isn't calculated again for the mean values without four-phonon scattering and with one isotope of each element, but is held at 0.90 W/(m K).", "By the fitted force constants, the lowest optical mode at Γ is 36 cm⁻¹, moving the atoms mostly perpendicular to c, with 93% of its kinetic energy on Sn (82% on Sn2); and the lowest mode of the waves that double the cell, at q = (1/2, 0, 1/2), is 31 cm⁻¹, moving the atoms mostly perpendicular to c, with 91% of its kinetic energy on Sn (88% on Sn2). Under 40 cm⁻¹ the fit can be off by tens of cm⁻¹, and can hide a weak instability. A mode can be low because its atoms are heavy, so these shares needn't show which atom is held most loosely.", "At 600 K its phonons are strongly damped. Heat then also shifts their frequencies, which is left out, and can change the value by a third or more.", "A separate calculation of its harmonic spectrum, by frozen waves, found no imaginary mode at its own wavevectors.", "The remaining notes are on the crystal's structure and ground state.", "The crystal lies 30 meV per atom above another structure of this formula, a measured one (COD 9004194) in space group C2/c."]}, "run_times": {"this_property": ["Drawing of randomly displaced supercells: 2 s on 4 vCPUs (Intel Xeon).", "r²SCAN single point, 56 runs: from 8 s (81 atoms, 4 k-points) to 47 s (135 atoms, 2×2×2 k-mesh) on 16 vCPUs (AMD EPYC), summing to 18 min.", "r²SCAN DFPT permittivity and Born charges with their ground state (27 atoms, 54 k-points, further k-points of its own for the field's response): 19 s on 16 vCPUs (AMD EPYC).", "phono3py and FourPhonon, phonon Boltzmann transport with three-phonon scattering and randomly sampled four-phonon processes, after a fit of force constants to given forces (27 atoms, 225 three-phonon q-points): 5.0 min on 16 vCPUs (AMD EPYC).", "Together these used 6.2 vCPU-hours."]}}